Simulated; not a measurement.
{"layers_of": "Ru", "formula": "Ru", "series": "Only the coverage changes.", "face": "Ru(0001)", "about": "Part of a network of reactions for the thermal atomic layer deposition of Ru on itself. The slab was cut from the crystal at rev-vdW-DF2's lattice (a = 2.711, c = 4.276 Å), and is 6.4 Å thick, with its lowest 50% of atoms held. In rev-vdW-DF2's tests of this slab with Cl, CO and an adatom, a finer k-mesh than the energies' moved an energy of adsorption by up to 0.01 eV (0.5%), a wider cell (where the site was the same) by 0.01 eV (0.6%), and more held layers by 0.07 eV (3.3%), where the percentages are of those energies' mean size.", "method": "Plane-wave PAW DFT in our DFT code. rev-vdW-DF2 made the structures and vibrations, from starts that learned potentials proposed, and r²SCAN+rVV10, optB88-vdW and RPBE are single points on those structures. optB88-vdW is close kin to rev-vdW-DF2, so their agreement shows little. RPBE has no dispersion, so it binds large fragments too weakly, to the slab and to each other. A star marks what is adsorbed. Energies are electronic, with no zero-point energy unless they say so. PET-MAD ran with D3 dispersion. The slab is Ru64, with its lowest 32 atoms held, in a cell of 1.02 nm² by 22.5 Å, with a dipole correction. Its k-mesh is 2×2 shifted for structures and 3×3 shifted for energies, which are extrapolated from a Gaussian smearing of 0.2 eV. Each energy had a search for lower electronic states. rev-vdW-DF2's also tested for a magnet, and the other methods have spin only where it found one. Each layer is the lowest that was found with every copy whole and touching the slab, and with no atom of the slab over about 1.8 Å from its site. It has to repeat with the cell, so an order that doesn't fit is missed. Copies may not come within bonding distance, of about 1.25 single bonds, except by metal, Si or B atoms, or as bare P. Nothing here tests a layer against breaking up, or against a compound of the film.", "known_errors": ["Against 9 binding energies of H, O and small molecules on Ru, Rh and Ir, derived from measurements, the mean absolute error was 0.33 eV (29% of the mean size) in rev-vdW-DF2, 0.49 (43%) in r²SCAN+rVV10, 0.33 (29%) in optB88-vdW and 0.29 (25%) in RPBE. In rev-vdW-DF2, all of them were too strong. RPBE's error is mostly that of NH₃ and two alkanes, which it binds too weakly or not at all. In rev-vdW-DF2, 7 differences between them of over 0.2 eV (0.61 on average) were 25% off, and 100% had the right sign. So rev-vdW-DF2 missed our pass mark (0.2 eV and 25%, with differences under 50% off and 85% right in sign). Trends between faces are barely tested. No measured case had a halogen, a precursor or a large ligand, or was on Mo or a compound.", "Against the 7 densest layers seen in vacuum on Ru and Rh, the mean absolute error was 0.10 of a layer (17% of the mean size) in rev-vdW-DF2, 0.14 (23%) in r²SCAN+rVV10, 0.10 (17%) in optB88-vdW and 0.08 (14%) in RPBE. Ours end where one more molecule binds by under 30 kT, partly at assumed temperatures, and Cl's and Br's were 56% and 31% too dense in rev-vdW-DF2, though slow sticking may limit the measured ones. Against 2 measured falls of binding with coverage on Ru, the mean absolute error was 0.18 eV (41% of the mean size) in rev-vdW-DF2, 0.15 (34%) in r²SCAN+rVV10, 0.18 (40%) in optB88-vdW and 0.07 (16%) in RPBE. So rev-vdW-DF2 met our pass mark (20% in the layers, and 0.2 eV and 50% in the falls). No measured case was of a large ligand, or on Mo or a compound.", "For 42 random fragments and faces, a search twice as long from another seed differed by 0.010 eV a copy on average over 216 counts (4% of their mean change with coverage), and 0.24 at worst, where no atom of the slab had moved by over 0.8 Å. Where one had, it was 0.037 eV a copy on average over 69 counts (11% of their mean change with coverage), and 0.23 at worst.", "In 54 random cases with no spin in the narrower cells, VASP's r²SCAN+rVV10 gave the changes in a copy's mean energy with coverage within 0.011 eV of this program's on average (2.4% of their mean size), and 0.05 eV at worst."], "search": "At each count the learned potential PET-MAD began 64 to 80 relaxations, of ordered and random arrangements and of changes to the lowest. Another learned potential also ranked the lowest, with short anneals. DFT relaxed up to 4 of each count, and a lower one may exist.", "reaction": "Ru(solid) → Ru*", "how_to_read": "A further copy's energy is the mean for those added since the row before. Structures have z from the clean slab's highest atom. Only the last listed copy vibrates, with everything else still, and it needn't be a typical one.", "clean_face_in_rev-vdW-DF2": {"sides_Å": [[10.84, 0.0], [-5.42, 9.39]], "repeats_of_its_smallest_cell": 16, "work_function_eV": 5.3, "highest_atoms_Å": "Ru 0.01 1.56 -2.06; Ru -1.35 3.91 -2.06; Ru -2.70 6.26 -2.06; Ru -4.06 8.60 -2.06; Ru 2.72 1.56 -2.06; Ru 1.36 3.91 -2.06; Ru 0.01 6.26 -2.06; Ru -1.35 8.60 -2.06; Ru 5.43 1.56 -2.06; Ru 4.07 3.91 -2.06; Ru 2.72 6.26 -2.06; Ru 1.36 8.60 -2.06; Ru 8.14 1.56 -2.06; Ru 6.78 3.91 -2.06; Ru 5.43 6.26 -2.06; Ru 4.07 8.60 -2.06; Ru 1.36 0.78 0.00; Ru 0.00 3.13 0.00; Ru -1.35 5.48 0.00; Ru -2.71 7.82 0.00; Ru 4.07 0.78 0.00; Ru 2.71 3.13 0.00; Ru 1.36 5.48 0.00; Ru 0.00 7.82 0.00; Ru 6.78 0.78 0.00; Ru 5.42 3.13 0.00; Ru 4.07 5.48 0.00; Ru 2.71 7.82 0.00; Ru 9.49 0.78 0.00; Ru 8.13 3.13 0.00; Ru 6.78 5.48 0.00; Ru 5.42 7.82 0.00"}, "layers": [{"copies": 1, "per_nm²": 1.0, "each_further_copy_eV": {"rev-vdW-DF2": 1.34, "r²SCAN+rVV10": 1.37, "optB88-vdW": 1.26, "RPBE": 1.24, "range": "0.13 eV, 10% of their mean size (0.11 eV without RPBE)", "signs": "agree"}, "in_rev-vdW-DF2": {"copies_by_their_bonds": {"Ru to 3 Ru": 1}, "bonds_to_the_slab_Å": {"Ru–Ru": "2.38"}, "mean_bader_charge_e": -0.05, "work_function_eV": 4.9, "largest_move_of_a_slab_atom_Å": 0.16, "the_last_copy's_wavenumbers_cm-1": "114 116 211", "structure_Å": "Ru -1.36 8.61 1.72"}}, {"copies": 4, "per_nm²": 3.9, "each_further_copy_eV": {"rev-vdW-DF2": 0.86, "r²SCAN+rVV10": 0.92, "optB88-vdW": 0.82, "RPBE": 0.77, "range": "0.15 eV, 18% of their mean size (0.10 eV without RPBE)", "signs": "agree"}, "mean_of_all_copies_eV": {"rev-vdW-DF2": 0.98, "r²SCAN+rVV10": 1.04, "optB88-vdW": 0.93, "RPBE": 0.89}, "in_rev-vdW-DF2": {"copies_by_their_bonds": {"Ru to 3 Ru": 4}, "bonds_to_the_slab_Å": {"Ru–Ru": "2.48 to 2.64"}, "to_the_nearest_other_copy_Å": "2.54 to 2.60", "contacts_of_bonding_length_between_copies": {"Ru–Ru": 5}, "mean_bader_charge_e": -0.03, "work_function_eV": 4.66, "largest_move_of_a_slab_atom_Å": 0.1, "the_last_copy's_wavenumbers_cm-1": "74 124 200", "structure_Å": "Ru 4.00 3.85 1.97; Ru 2.72 6.04 2.01; Ru 1.43 3.85 1.98; Ru 2.72 1.59 1.95"}}, {"copies": 6, "per_nm²": 5.9, "each_further_copy_eV": {"rev-vdW-DF2": 0.42, "r²SCAN+rVV10": 0.43, "optB88-vdW": 0.37, "RPBE": 0.36, "range": "0.07 eV, 18% of their mean size (0.06 eV without RPBE)", "signs": "agree"}, "mean_of_all_copies_eV": {"rev-vdW-DF2": 0.79, "r²SCAN+rVV10": 0.83, "optB88-vdW": 0.75, "RPBE": 0.71}, "in_rev-vdW-DF2": {"copies_by_their_bonds": {"Ru to 3 Ru": 6}, "bonds_to_the_slab_Å": {"Ru–Ru": "2.33 to 2.62"}, "to_the_nearest_other_copy_Å": "2.51 to 2.72", "contacts_of_bonding_length_between_copies": {"Ru–Ru": 9}, "mean_bader_charge_e": -0.05, "work_function_eV": 4.64, "largest_move_of_a_slab_atom_Å": 0.18, "the_last_copy's_wavenumbers_cm-1": "133 151 204", "structure_Å": "Ru 6.81 3.80 2.05; Ru 5.43 1.70 2.02; Ru 0.00 1.70 2.02; Ru 2.72 1.78 1.90; Ru 8.13 1.62 2.05; Ru -1.37 3.79 2.05"}}, {"copies": 8, "per_nm²": 7.9, "each_further_copy_eV": {"rev-vdW-DF2": -0.19, "r²SCAN+rVV10": -0.18, "optB88-vdW": -0.17, "RPBE": -0.19, "range": "0.02 eV, 11% of their mean size (0.02 eV without RPBE)", "signs": "agree"}, "mean_of_all_copies_eV": {"rev-vdW-DF2": 0.55, "r²SCAN+rVV10": 0.58, "optB88-vdW": 0.52, "RPBE": 0.49}, "in_rev-vdW-DF2": {"copies_by_their_bonds": {"Ru to 3 Ru": 8}, "bonds_to_the_slab_Å": {"Ru–Ru": "2.52 to 2.62"}, "to_the_nearest_other_copy_Å": "2.55 to 2.56", "contacts_of_bonding_length_between_copies": {"Ru–Ru": 16}, "mean_bader_charge_e": -0.04, "work_function_eV": 4.78, "largest_move_of_a_slab_atom_Å": 0.09, "the_last_copy's_wavenumbers_cm-1": "139 165 200", "structure_Å": "Ru 6.79 3.82 2.07; Ru 5.43 1.66 2.07; Ru 0.01 1.66 2.07; Ru 4.08 3.82 2.07; Ru 1.37 3.82 2.07; Ru 2.72 1.66 2.07; Ru 8.14 1.65 2.07; Ru -1.34 3.82 2.07"}}, {"copies": 10, "per_nm²": 9.8, "each_further_copy_eV": {"rev-vdW-DF2": 0.2, "r²SCAN+rVV10": 0.23, "optB88-vdW": 0.16, "RPBE": 0.19, "range": "0.07 eV, 36% of their mean size (0.07 eV without RPBE)", "signs": "agree"}, "mean_of_all_copies_eV": {"rev-vdW-DF2": 0.48, "r²SCAN+rVV10": 0.51, "optB88-vdW": 0.45, "RPBE": 0.43}, "in_rev-vdW-DF2": {"copies_by_their_bonds": {"Ru to 3 Ru": 10}, "bonds_to_the_slab_Å": {"Ru–Ru": "2.51 to 2.60"}, "to_the_nearest_other_copy_Å": "2.52 to 2.65", "contacts_of_bonding_length_between_copies": {"Ru–Ru": 21}, "mean_bader_charge_e": -0.05, "work_function_eV": 4.79, "largest_move_of_a_slab_atom_Å": 0.11, "the_last_copy's_wavenumbers_cm-1": "142 155 204", "structure_Å": "Ru -1.34 8.56 2.07; Ru 5.47 1.58 2.07; Ru 0.04 1.65 2.08; Ru 6.85 3.84 2.09; Ru -1.35 3.91 2.08; Ru 8.12 1.66 2.08; Ru -2.61 6.23 2.09; Ru -0.09 6.23 2.08; Ru 2.69 1.58 2.06; Ru 1.30 3.84 2.08"}}, {"copies": 12, "per_nm²": 11.8, "each_further_copy_eV": {"rev-vdW-DF2": -0.47, "r²SCAN+rVV10": -0.47, "optB88-vdW": -0.44, "RPBE": -0.41, "range": "0.06 eV, 13% of their mean size (0.03 eV without RPBE)", "signs": "agree"}, "mean_of_all_copies_eV": {"rev-vdW-DF2": 0.32, "r²SCAN+rVV10": 0.35, "optB88-vdW": 0.3, "RPBE": 0.29}, "in_rev-vdW-DF2": {"copies_by_their_bonds": {"Ru to 3 Ru": 12}, "bonds_to_the_slab_Å": {"Ru–Ru": "2.52 to 2.67"}, "to_the_nearest_other_copy_Å": "2.57 to 2.63", "contacts_of_bonding_length_between_copies": {"Ru–Ru": 29}, "mean_bader_charge_e": -0.05, "work_function_eV": 4.94, "largest_move_of_a_slab_atom_Å": 0.11, "the_last_copy's_wavenumbers_cm-1": "138 151 201", "structure_Å": "Ru 2.73 1.55 2.12; Ru 8.14 1.66 2.09; Ru 1.33 3.87 2.11; Ru -1.35 3.91 2.10; Ru 4.06 3.80 2.12; Ru 6.82 3.88 2.10; Ru 0.03 1.60 2.11; Ru 5.41 1.61 2.11; Ru -1.40 8.59 2.11; Ru -2.66 6.24 2.10; Ru -3.97 8.67 2.12; Ru -0.08 6.21 2.09"}}, {"copies": 14, "per_nm²": 13.8, "each_further_copy_eV": {"rev-vdW-DF2": -0.5, "r²SCAN+rVV10": -0.51, "optB88-vdW": -0.48, "RPBE": -0.44, "range": "0.07 eV, 15% of their mean size (0.03 eV without RPBE)", "signs": "agree"}, "mean_of_all_copies_eV": {"rev-vdW-DF2": 0.2, "r²SCAN+rVV10": 0.22, "optB88-vdW": 0.19, "RPBE": 0.18}, "in_rev-vdW-DF2": {"copies_by_their_bonds": {"Ru to 3 Ru": 14}, "bonds_to_the_slab_Å": {"Ru–Ru": "2.52 to 2.68"}, "to_the_nearest_other_copy_Å": "2.61 to 2.69", "contacts_of_bonding_length_between_copies": {"Ru–Ru": 37}, "mean_bader_charge_e": -0.05, "work_function_eV": 5.04, "largest_move_of_a_slab_atom_Å": 0.11, "the_last_copy's_wavenumbers_cm-1": "141 157 192", "structure_Å": "Ru 4.04 3.90 2.11; Ru 1.36 3.89 2.13; Ru -1.31 3.90 2.11; Ru 6.78 3.79 2.13; Ru 8.14 1.55 2.13; Ru 5.43 1.54 2.12; Ru 2.71 1.58 2.12; Ru 0.01 1.58 2.12; Ru -4.05 8.70 2.10; Ru 4.07 8.64 2.12; Ru 1.37 8.61 2.15; Ru -1.34 8.64 2.13; Ru 0.06 6.25 2.12; Ru 2.67 6.24 2.12"}}, {"copies": 16, "per_nm²": 15.7, "each_further_copy_eV": {"rev-vdW-DF2": -1.38, "r²SCAN+rVV10": -1.46, "optB88-vdW": -1.29, "RPBE": -1.28, "range": "0.18 eV, 13% of their mean size (0.17 eV without RPBE)", "signs": "agree"}, "mean_of_all_copies_eV": {"rev-vdW-DF2": 0.01, "r²SCAN+rVV10": 0.01, "optB88-vdW": 0.0, "RPBE": 0.0}, "in_rev-vdW-DF2": {"copies_by_their_bonds": {"Ru to 3 Ru": 16}, "bonds_to_the_slab_Å": {"Ru–Ru": "2.58 to 2.59"}, "to_the_nearest_other_copy_Å": "2.71", "contacts_of_bonding_length_between_copies": {"Ru–Ru": 48}, "mean_bader_charge_e": -0.05, "work_function_eV": 5.22, "largest_move_of_a_slab_atom_Å": 0.09, "the_last_copy's_wavenumbers_cm-1": "142 149 183", "structure_Å": "Ru 1.36 3.91 2.15; Ru -2.70 6.26 2.15; Ru 0.01 6.26 2.15; Ru 4.07 8.60 2.15; Ru 5.43 1.56 2.15; Ru 2.72 1.56 2.15; Ru 5.43 6.26 2.15; Ru -4.06 8.60 2.15; Ru 1.36 8.60 2.15; Ru 4.07 3.91 2.15; Ru -1.35 8.60 2.15; Ru 2.72 6.26 2.15; Ru -1.35 3.91 2.15; Ru 0.01 1.56 2.15; Ru 6.78 3.91 2.15; Ru 8.14 1.56 2.15"}}], "denser_layers": "With 17 copies PET-MAD's relaxations left no such layer: a copy rose out of contact with the slab (32 starts). DFT didn't try that count. So the last row is where the search ended, and a real layer may saturate before or after it.", "unevenness": "In rev-vdW-DF2 these counts lie above patches of a thinner and a denser layer: 4 (3.90 eV a cell), 6 (4.72 eV a cell), 8 (4.32 eV a cell), 10 (4.71 eV a cell), 12 (3.77 eV a cell), 14 (2.76 eV a cell). Either the copies gather into islands, or the cell or the search missed a lower arrangement.", "whether_the_methods_agree_on_further_copies": {"margin_eV": 0.05, "on_each_member's_sign": {"agree": 8, "disagree": 0}, "on_each_pair's_order": {"agree": 27, "disagree": 0, "too_close_to_tell": 1}}, "run_times": ["a search for a fragment's layers with the learned potential PET-MAD (84 atoms): 703 s on 16 vCPUs (AMD EPYC).", "anneals by molecular dynamics, and relaxations with a learned potential, and not DFT, 8 runs (65 to 80 atoms): 94 to 130 s each on one shared H100.", "relaxations with a learned potential, and not DFT, 8 runs (65 to 80 atoms): 1 s each on one shared H100.", "rev-vdW-DF2 relaxation of a slab in our DFT code, 24 runs (64 to 80 atoms): 29 to 144 s each on 16 vCPUs (AMD EPYC).", "rev-vdW-DF2 single point on a slab in our DFT code, with a search for lower electronic states, 10 runs (64 to 80 atoms): 16 to 310 s each on 16 vCPUs (AMD EPYC).", "r²SCAN+rVV10 single point on a slab in our DFT code, with a search for lower electronic states, 9 runs (64 to 80 atoms): 94 to 130 s each on 16 vCPUs (AMD EPYC).", "optB88-vdW single point on a slab in our DFT code, with a search for lower electronic states, 9 runs (64 to 80 atoms): 26 to 49 s each on 16 vCPUs (AMD EPYC).", "RPBE single point on a slab in our DFT code, with a search for lower electronic states, 9 runs (64 to 80 atoms): 24 to 41 s each on 16 vCPUs (AMD EPYC).", "rev-vdW-DF2 force constants of an adsorbate by finite differences in our DFT code, 8 runs (65 to 80 atoms): 65 to 85 s each on 16 vCPUs (AMD EPYC)."]}